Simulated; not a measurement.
{"formula": "MnPd9Ag2", "space_group": "P4/mmm", "property": "Bader charges", "method": {"name": "r²SCAN, with Bader's analysis of the density", "program": "our DFT code", "known_error": "In our tests on over 100 crystals, our DFT code's and VASP's mean charges of an element differed by 0.01 e in the median, and by about 0.3 e at most, in perchlorates, where our DFT code's match a calculation with all the electrons."}, "notes": ["Sites are numbered by element in the order of the structure's list, and are given only where an element's atoms differ by 0.05 e or more.", "A Bader charge is not an oxidation state: in a salt it's usually smaller, and in an alloy it also counts how the atoms share the space.", "Our own script averages the atoms' charges, and gives any maximum of the density on a bond between two like atoms of a non-metal or metalloid to those atoms.", "Electrons between the atoms, as in an electride, count as an atom's unless the density has a maximum there.", "The remaining notes are on the crystal's structure and ground state.", "r²SCAN can give a metal moments that are too large, or that the real one lacks, and can choose the wrong order."], "values": {"mean_charges_e": {"Mn": 0.99, "Pd": -0.15, "Ag": 0.16}, "charges_of_unlike_sites_e": {"Pd1": -0.27, "Pd2": -0.06, "Pd3": -0.07, "Pd4": -0.19}, "mean_basin_volumes_Å3": {"Mn": 10.7, "Pd": 15.8, "Ag": 14.9}}, "structure": {"cell": {"a": 3.936, "c": 11.813}, "sites": [["Mn", "1a", 0, 0, 0], ["Pd", "1c", 0.5, 0.5, 0], ["Pd", "2e", 0, 0.5, 0.5], ["Pd", "2h", 0.5, 0.5, 0.3304], ["Pd", "4i", 0, 0.5, 0.1617], ["Ag", "2g", 0, 0, 0.3317]], "relaxed_in": "r²SCAN", "starting_structure": "a calculated one from the Alexandria database"}, "ground_state": {"method": "r²SCAN", "program": "our DFT code", "energy_above_hull_meV_per_atom": 12, "magnetic_order": "ferromagnetic"}, "run_times": {"this_property": ["Our DFT code, r²SCAN single point with Bader charges (12 atoms, 648 k-points, spin-polarised): 44 s on 16 vCPUs (AMD EPYC)."]}}